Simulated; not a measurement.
{"material": "amorphous SiO₂/largely crystalline HfO₂ with an oxide layer of 75% Mg and 25% V", "family": "dipole layers between amorphous silica and largely crystalline hafnia", "design": {"dopant": "V", "codopant": "Mg", "share": 75}, "added_cations_1e14_per_cm2": {"Mg": 5.44, "V": 1.81}, "method": "Learned potentials made this structure. NEP89 quenched the two films, and PET-MAD relaxed them, and then, with every mass set to 25 u, melted the middle of the stack at 5000 K, held it at 3200 K for 4.5 ps, cooled it to 1400 K in 9 ps and then to 100 K, and relaxed it. r²SCAN at 500 eV (PAW, Γ point, dipole correction) then relaxed it for up to 12 steps, towards 0.12 eV/Å. Atoms tagged 0 stayed where the potentials put them, and those tagged 2 moved as one body. The undoped stacks' and crystalline oxides' values were calculated beforehand in the DFT code, with the same PAW files. A threshold shift is the vacuum step of a blank, which is the same stack with a layer of HfO₂, less this stack's.", "check_against_measurements": "This method missed its check: for six elements, differences between mean shifts were 0.32 V off, where 0.25 was allowed and predicting no change gives 0.44. That supports a large change's direction, and not its size. The other quantities are unchecked. No measured shift was compared for V.", "limits": "There is no silicon channel, gate metal or fixed charge, and the layer was put at the interface by hand. The potentials have no explicit long-range electrostatics. PET-MAD's energies favour large dipoles more than r²SCAN's do, so it probably exaggerates differences between layers. The slab's free faces can set its gap. The melt's height is fixed by an assumed volume for each oxide, which the added thickness mostly repeats.", "note": "This is one small glass. Its step scatters from glass to glass by 0.6 to 1.2 V, depending on the layer, so only the mean of many is a prediction. A state's shares are as the DFT code divides it among the atoms, and another division would give other shares.", "zero_of_the_shifts": "The blank only adds HfO₂ to HfO₂, which should shift nothing, yet its vacuum step lies 0.26 ± 0.05 V from that of the stack with no layer, for an unknown cause. So the zero of these shifts is unsure by about that much, and those from the blank were mostly more negative than the measured ones.", "threshold_shift_of_all_cells_V": {"mean": -0.298, "standard_error": 0.081, "cells": 127, "mean_from_the_stack_with_no_layer": -0.029}, "r2SCAN": {"vacuum_step_hafnia_less_silica_eV": -0.902, "slab_gap_eV": 2.078, "highest_filled_state_shares": {"Si": 0.0, "O": 0.95, "Hf": 0.05, "Mg": 0.0, "V": 0.0}, "lowest_empty_state_shares": {"Si": 0.0, "O": 0.26, "Hf": 0.03, "Mg": 0.01, "V": 0.7}, "threshold_shift_V": -0.258, "largest_force_left_eV_per_angstrom": 0.097, "dopants": {"Mg": {"effective_coordination_number": 4.71, "oxygen_bond_angstrom": 2.053, "share_of_its_oxygens_on_Si": 0.39, "share_of_its_oxygens_on_Hf": 0.7}, "V": {"effective_coordination_number": 3.83, "oxygen_bond_angstrom": 1.748, "share_of_its_oxygens_on_Si": 0.11, "share_of_its_oxygens_on_Hf": 0.89}}, "Si_O_Si_bridges": 42, "oxygens_on_one_Si": 12, "O_O_bonds": 0}, "structure_from_the_learned_potentials": {"cell_angstrom": [10.5, 10.5, 29.0], "elements": "Si Si O O Si O Si O Si Si O O O O O O Si O O Si O O Si O O O O O Si O O O O Si O O Si Si O O Si O Si Si O O Si Si O O O O O O Si O O O O O O O Si O O Si O Si Si O O Si O O O O O O Hf O Hf O O O Hf O O O O O O O Hf O O Hf O O O Hf O Hf Hf Hf Hf O Hf O Hf Hf O Hf O O O O O Hf O O Hf Hf O O Hf Hf O O O O O O O O O Hf Hf O O O Hf O Hf Hf Mg Mg O O Mg O V O O Mg O O O Mg O Mg O V O", "tags": "0101000011100001110111100100111111100110000111000101011000111001111011102221111221112111112212221111212212212112212121122121211112111222112111121111111111111111111", "positions_angstrom": [[4.026, 0.804, 6.269], [8.771, 4.81, 10.53], [7.85, 9.579, 5.423], [8.068, 6.133, 9.899], [6.425, 9.243, 6.181], [7.815, 1.216, 8.637], [9.622, 6.257, 6.098], [5.628, 2.714, 8.916], [4.691, 7.883, 10.97], [2.978, 2.368, 10.866], [2.968, 2.996, 14.682], [0.784, 2.546, 5.578], [5.471, 4.987, 5.629], [0.204, 5.222, 5.398], [9.85, 6.064, 7.717], [5.876, 7.57, 9.91], [7.074, 2.224, 9.653], [1.74, 9.584, 9.279], [6.724, 6.075, 7.69], [6.586, 6.273, 9.289], [10.322, 4.636, 9.944], [3.512, 3.761, 10.258], [1.744, 3.176, 13.642], [9.876, 7.841, 5.751], [8.093, 5.905, 5.589], [5.088, 9.389, 11.429], [2.8, 4.302, 5.517], [1.184, 4.244, 7.591], [4.739, 6.85, 13.846], [7.23, 1.366, 11.056], [1.295, 6.649, 9.171], [2.062, 1.728, 9.688], [7.384, 10.155, 12.907], [4.702, 4.011, 9.202], [5.63, 5.111, 9.874], [3.598, 0.368, 7.802], [8.024, 10.09, 8.546], [1.747, 8.076, 9.912], [4.435, 6.863, 12.23], [4.524, 2.376, 6.113], [1.084, 0.961, 5.881], [5.212, 10.276, 5.797], [9.383, 9.387, 5.993], [7.992, 10.45, 11.447], [8.982, 5.107, 12.078], [4.234, 1.396, 11.145], [1.238, 4.073, 5.979], [2.177, 0.593, 8.591], [4.113, 4.438, 7.77], [2.831, 10.126, 12.457], [6.049, 7.687, 5.782], [3.298, 7.795, 10.188], [2.629, 0.649, 5.401], [7.916, 9.556, 10.066], [6.578, 0.428, 14.149], [6.734, 9.429, 7.783], [9.28, 9.691, 7.598], [1.032, 0.646, 7.469], [7.951, 3.54, 9.966], [2.105, 2.637, 12.165], [0.846, 8.054, 11.351], [10.432, 10.447, 5.3], [4.257, 4.004, 6.212], [5.057, 0.575, 13.527], [4.409, 8.374, 14.391], [10.318, 8.871, 12.46], [9.588, 10.118, 11.729], [0.467, 5.274, 8.611], [4.332, 0.126, 12.159], [9.595, 7.509, 13.056], [0.452, 9.475, 13.828], [6.55, 6.152, 6.096], [5.478, 9.756, 22.888], [7.943, 8.337, 21.546], [2.928, 9.88, 23.002], [7.117, 6.165, 19.46], [0.121, 5.422, 15.778], [0.298, 1.213, 21.009], [3.57, 2.983, 16.592], [10.451, 9.908, 23.044], [9.779, 1.333, 22.692], [9.752, 0.436, 17.067], [0.175, 8.201, 20.943], [6.772, 3.073, 19.493], [9.546, 4.671, 22.559], [1.739, 7.304, 14.465], [6.231, 7.733, 17.286], [7.639, 4.765, 17.513], [9.473, 2.896, 18.816], [4.194, 3.208, 18.779], [3.039, 6.538, 22.929], [7.967, 4.485, 21.375], [2.53, 9.134, 14.134], [0.543, 2.996, 22.838], [8.412, 6.363, 23.019], [6.699, 9.942, 21.318], [4.228, 9.999, 19.022], [10.464, 4.836, 20.832], [5.381, 4.958, 20.917], [2.49, 6.543, 16.2], [5.507, 1.281, 21.083], [4.87, 8.025, 18.697], [4.182, 8.22, 22.44], [1.872, 2.992, 21.312], [0.368, 1.554, 18.791], [2.695, 8.247, 21.026], [1.584, 9.943, 21.395], [2.222, 10.294, 15.63], [4.234, 1.033, 22.692], [5.59, 1.392, 18.846], [1.628, 6.532, 19.283], [9.604, 8.012, 22.596], [0.352, 6.423, 22.9], [5.43, 8.155, 20.738], [2.773, 4.785, 21.085], [1.323, 9.942, 19.068], [5.76, 1.724, 23.7], [5.706, 4.599, 18.714], [0.798, 7.809, 16.83], [8.63, 2.943, 23.4], [6.908, 6.312, 21.502], [8.759, 4.534, 19.39], [8.018, 0.853, 21.971], [7.246, 1.389, 17.479], [4.302, 4.92, 22.594], [8.029, 6.844, 17.448], [1.54, 3.079, 19.395], [3.365, 8.22, 17.24], [5.529, 3.651, 16.638], [3.459, 2.997, 22.763], [6.738, 10.176, 19.262], [8.811, 8.668, 18.134], [2.548, 4.696, 17.004], [5.531, 6.749, 22.876], [2.712, 1.129, 21.171], [1.666, 6.447, 21.331], [7.431, 3.002, 16.137], [1.755, 1.612, 17.265], [5.991, 4.276, 23.38], [4.358, 1.149, 17.148], [2.866, 10.277, 17.573], [9.135, 0.384, 19.461], [0.324, 7.915, 18.697], [6.82, 2.79, 22.461], [0.581, 0.984, 15.644], [0.281, 5.998, 12.324], [3.934, 5.917, 14.895], [0.983, 4.611, 13.497], [2.658, 4.773, 18.967], [0.472, 2.401, 14.322], [8.404, 10.464, 18.076], [8.4, 4.414, 14.645], [7.078, 1.927, 14.534], [6.49, 8.187, 15.333], [9.604, 6.244, 18.628], [9.554, 2.948, 16.261], [6.747, 10.013, 15.421], [8.111, 6.162, 13.646], [6.326, 6.702, 14.013], [10.312, 7.675, 15.08], [4.303, 6.102, 18.688], [10.036, 4.048, 15.042], [8.417, 7.255, 15.57]]}, "structure_after_r2SCAN": {"cell_angstrom": [10.5, 10.5, 29.0], "elements": "Si Si O O Si O Si O Si Si O O O O O O Si O O Si O O Si O O O O O Si O O O O Si O O Si Si O O Si O Si Si O O Si Si O O O O O O Si O O O O O O O Si O O Si O Si Si O O Si O O O O O O Hf O Hf O O O Hf O O O O O O O Hf O O Hf O O O Hf O Hf Hf Hf Hf O Hf O Hf Hf O Hf O O O O O Hf O O Hf Hf O O Hf Hf O O O O O O O O O Hf Hf O O O Hf O Hf Hf Mg Mg O O Mg O V O O Mg O O O Mg O Mg O V O", "tags": "0101000011100001110111100100111111100110000111000101011000111001111011102221111221112111112212221111212212212112212121122121211112111222112111121111111111111111111", "positions_angstrom": [[4.026, 0.804, 6.269], [8.848, 4.782, 10.57], [7.85, 9.579, 5.423], [8.092, 6.084, 9.939], [6.425, 9.243, 6.181], [7.815, 1.216, 8.637], [9.622, 6.257, 6.098], [5.628, 2.714, 8.916], [4.721, 7.891, 10.867], [3.006, 2.362, 10.837], [3.061, 2.748, 14.56], [0.784, 2.546, 5.578], [5.471, 4.987, 5.629], [0.204, 5.222, 5.398], [9.85, 6.064, 7.717], [5.927, 7.578, 9.845], [7.075, 2.22, 9.674], [1.736, 9.601, 9.273], [6.724, 6.075, 7.69], [6.631, 6.25, 9.288], [10.314, 4.531, 9.862], [3.534, 3.77, 10.268], [1.796, 3.015, 13.601], [9.876, 7.841, 5.751], [8.093, 5.905, 5.589], [5.105, 9.388, 11.352], [2.8, 4.302, 5.517], [1.184, 4.244, 7.591], [4.719, 6.69, 13.702], [7.206, 1.309, 11.05], [1.259, 6.657, 9.217], [2.095, 1.75, 9.652], [7.439, 9.982, 12.824], [4.713, 4.018, 9.2], [5.64, 5.119, 9.872], [3.598, 0.368, 7.802], [8.024, 10.09, 8.546], [1.758, 8.095, 9.905], [4.455, 6.833, 12.09], [4.524, 2.376, 6.113], [1.084, 0.961, 5.881], [5.212, 10.276, 5.797], [9.383, 9.387, 5.993], [8.026, 10.427, 11.401], [9.168, 5.129, 12.094], [4.269, 1.411, 11.154], [1.238, 4.073, 5.979], [2.177, 0.593, 8.591], [4.113, 4.438, 7.77], [2.883, 10.119, 12.429], [6.049, 7.687, 5.782], [3.326, 7.813, 10.088], [2.629, 0.649, 5.401], [7.965, 9.515, 10.046], [6.684, 0.271, 14.077], [6.734, 9.429, 7.783], [9.28, 9.691, 7.598], [1.032, 0.646, 7.469], [7.944, 3.518, 10.082], [2.061, 2.574, 12.087], [0.937, 8.162, 11.388], [10.432, 10.447, 5.3], [4.257, 4.004, 6.212], [5.163, 0.492, 13.488], [4.422, 8.212, 14.289], [10.313, 8.948, 12.403], [9.648, 10.229, 11.666], [0.467, 5.274, 8.611], [4.386, 0.115, 12.13], [9.539, 7.621, 12.972], [0.44, 9.532, 13.812], [6.55, 6.152, 6.096], [5.558, 9.522, 22.702], [8.023, 8.103, 21.359], [3.008, 9.646, 22.815], [7.199, 5.931, 19.285], [0.301, 5.24, 15.832], [0.381, 0.988, 20.823], [3.636, 2.698, 16.48], [10.531, 9.674, 22.858], [9.859, 1.099, 22.505], [9.826, 0.187, 16.844], [0.248, 7.957, 20.752], [6.853, 2.844, 19.332], [9.626, 4.437, 22.372], [1.533, 7.142, 14.149], [6.243, 7.497, 17.154], [7.712, 4.555, 17.345], [9.554, 2.662, 18.7], [4.266, 2.953, 18.615], [3.119, 6.303, 22.743], [8.047, 4.251, 21.188], [2.552, 8.92, 13.941], [0.623, 2.762, 22.652], [8.492, 6.129, 22.833], [6.779, 9.707, 21.132], [4.296, 9.732, 18.864], [10.551, 4.616, 20.649], [5.477, 4.692, 20.75], [2.282, 6.232, 15.959], [5.587, 1.047, 20.896], [4.849, 7.735, 18.534], [4.262, 7.985, 22.253], [1.952, 2.758, 21.126], [0.456, 1.328, 18.593], [2.775, 8.012, 20.839], [1.664, 9.709, 21.209], [2.365, 10.026, 15.46], [4.314, 0.799, 22.506], [5.676, 1.147, 18.673], [1.689, 6.313, 19.076], [9.685, 7.778, 22.41], [0.432, 6.189, 22.714], [5.502, 7.922, 20.557], [2.853, 4.55, 20.898], [1.397, 9.719, 18.906], [5.84, 1.489, 23.514], [5.776, 4.346, 18.559], [0.798, 7.701, 16.631], [8.71, 2.709, 23.214], [6.988, 6.077, 21.316], [8.852, 4.316, 19.224], [8.098, 0.619, 21.784], [7.348, 1.191, 17.323], [4.382, 4.686, 22.407], [8.062, 6.634, 17.304], [1.629, 2.843, 19.199], [3.342, 7.917, 17.103], [5.609, 3.39, 16.492], [3.539, 2.763, 22.576], [6.843, 9.97, 19.083], [8.864, 8.447, 17.956], [2.674, 4.468, 16.832], [5.611, 6.515, 22.69], [2.792, 0.894, 20.984], [1.746, 6.213, 21.145], [7.535, 2.81, 16.035], [1.854, 1.351, 17.073], [6.071, 4.042, 23.194], [4.456, 0.874, 16.995], [2.943, 9.993, 17.418], [9.237, 0.154, 19.26], [0.375, 7.698, 18.535], [6.9, 2.556, 22.274], [0.672, 0.65, 15.388], [0.473, 6.102, 12.651], [3.764, 5.771, 14.619], [1.078, 4.472, 13.584], [2.735, 4.549, 18.791], [0.521, 2.239, 14.27], [8.479, 10.246, 17.887], [8.565, 4.282, 14.575], [7.274, 1.744, 14.409], [6.443, 8.01, 15.228], [9.667, 6.042, 18.448], [9.65, 2.782, 16.221], [6.839, 9.819, 15.327], [8.147, 6.073, 13.591], [6.29, 6.473, 13.932], [10.199, 7.871, 14.979], [4.367, 5.818, 18.611], [10.164, 3.885, 15.03], [8.43, 7.085, 15.421]]}, "run_times": ["melt and quench of 2 cells with the learned potential PET-MAD, 64 runs (163 atoms): 3,228 to 6,364 s each on 4 vCPUs (AMD EPYC, Intel Xeon).", "r²SCAN relaxation, 128 runs (163 atoms): 107 to 753 s each on 16 vCPUs (AMD EPYC, Intel Xeon).", "HSE06 single point, 4 runs (163 atoms): 547 to 902 s each on 16 vCPUs (AMD EPYC, Intel Xeon)."]}